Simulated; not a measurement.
{"formula": "Ca2SnO4", "space_group": "Imma", "property": "point defect", "of": {"defect": "Sn vacancy"}, "method": {"name": "HSE06 supercell at one k-point, with the atoms held where r²SCAN left them after a search in PBEsol, and corrected for its size", "program": "VASP 6.6.1, with our DFT code for the band gap and the permittivities, and pydefect 0.10.1 for the correction"}, "notes": ["Charges from +2 to −4 were calculated, in a supercell of 70 atoms whose images lie 9.5 Å apart. There, at one mean-value k-point, away from Γ, VASP relaxed 63 defect structures with PBEsol, and then, with r²SCAN, the best at each charge that the defect held. A relaxation stops, often at its first step in the second functional, once it is predicted to gain under 4 meV more in the first or 8 meV in the second, and that gain is counted. One that runs out of steps may have up to 50 meV left. The size correction (after Kumagai and Oba) uses a static permittivity of 8.2 to 10.6 by axis.", "VASP then ran HSE06 on seven of the defect's structures and on the perfect cell, with the atoms held. Those are the states that were stable in r²SCAN or might become so, and the hybrid hasn't tested any other charge. The valence-band top is the perfect cell's highest level, moved by r²SCAN's step from its k-point to the true top, and the gap of 3.7 eV is HSE06's by our DFT code. These values leave out spin–orbit coupling, which hardly changes the ground state's gap.", "The remaining notes are on the crystal's structure and ground state.", "The gap in r²SCAN is typically 20 to 30% too narrow, by our tests."], "caution": "Some of these results are doubtful; see the notes after them.", "values": {"stable_charges": null, "transition_levels": null}, "structure": {"cell": {"a": 6.474, "b": 6.645, "c": 9.523}, "sites": [["Ca", "4a", 0, 0, 0], ["Ca", "4e", 0, 0.25, 0.6114], ["Sn", "4c", 0.25, 0.25, 0.25], ["O", "8h", 0, 0.0373, 0.2486], ["O", "8i", 0.24, 0.25, 0.0364]], "relaxed_in": "r²SCAN", "starting_structure": "a guess, made by putting other elements into another crystal's structure, and relaxing or resizing it with learned potentials"}, "ground_state": {"method": "r²SCAN", "program": "our DFT code", "energy_above_hull_meV_per_atom": 77, "magnetic_order": "none"}, "notes_on_the_results": {"notes": ["Its levels in HSE06 aren't settled, since not every run finished soundly.", "Counting from the valence-band top, the study from r²SCAN's energies, in the same gap, has (+2/+1) at 0.88 eV; (+1/0) at 0.98 eV; (0/−1) at 1.65 eV; (−1/−2) at 1.77 eV; (−2/−3) at 2.18 eV; (−3/−4) at 2.67 eV.", "These further numbers aren't settled. By HSE06's own states, at +2, +1, 0, −1, −2 and −4, (+2/0) lies 0.93 eV above the valence-band top, (0/−1) lies 1.76 eV above the valence-band top, (−1/−2) lies 1.86 eV above the valence-band top and (−2/−4) lies 1.19 eV below the conduction-band bottom.", "The remaining notes are on the crystal's structure and ground state.", "The crystal lies 77 meV per atom above another structure of this formula, a measured one (COD 1529022) in space group Pbam."], "on_the_method": {"known_error": "This sort of defect wasn't checked systematically, but donors' levels deeper than 0.1 eV were 0.3 eV from measured ones on average, and anion vacancies' 0.5 eV."}}, "run_times": {"this_property": ["Our DFT code, r²SCAN single point (14 atoms, 48 k-points): 10 s on 4 vCPUs (AMD EPYC).", "Our DFT code, HSE06 single point with band energies (14 atoms, 48 k-points, bands at 2 k-points): 51 s on 16 vCPUs (AMD EPYC).", "Our DFT code, r²SCAN single point with band energies (14 atoms, 5×5×5 k-mesh, bands at 4 k-points): 15 s on 4 vCPUs (AMD EPYC).", "Our DFT code, r²SCAN DFPT Γ-point phonons, permittivity and Born charges with their ground state (14 atoms, 48 k-points, further k-points of its own for the field's response): 21 s on 16 vCPUs (AMD EPYC).", "pydefect, finite-size charge corrections, 61 runs: 1 to 4 s each on 4 vCPUs, summing to 2.3 min.", "Its runs, timed or not, include those on the perfect crystal, and the semilocal search for the defect's structures."]}}